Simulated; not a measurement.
{"formula": "ZrSi", "space_group": "Cmcm", "property": "dilute substitutional solute", "of": {"solute": "As"}, "method": {"name": "r²SCAN supercell, relaxed in a fixed cell and corrected for its strain", "program": "dft", "known_error": "In pure non-magnetic metals, plain r²SCAN missed 22 measured heats of solution by 0.13 eV on average and up to 0.5, 32 changes of volume by 0.6 Å³ and up to 3.8, with transition metals' the worst, and 18 bindings with a vacancy by 0.07 eV and up to 0.2, and all three heats at saturation were 0.3 to 0.7 eV too high; no compound was checked."}, "notes": ["One atom of As took the place of one of Si or Zr in a supercell of 48 atoms that repeats every 9.9 Å, and the atoms were relaxed in the fixed cell. Each of two unlike sites was calculated."], "values": {"replaces": "Si", "heat_of_solution_from_its_element_eV": -0.91, "chemical_potential_of_the_replaced_atom_for_that_heat_from_its_element_eV": -1.24, "heat_of_solution_at_saturation_eV": 1.04, "change_of_volume_Å3_per_solute_atom": 1.6}, "structure": {"cell": {"a": 3.768, "b": 9.945, "c": 3.761}, "sites": [["Zr", "4c", 0, 0.1451, 0.25], ["Si", "4c", 0, 0.4221, 0.25]], "relaxed_in": "r²SCAN", "starting_structure": "a measured one from the Crystallography Open Database"}, "ground_state": {"method": "r²SCAN", "program": "dft", "energy_above_hull_meV_per_atom": 0, "magnetic_order": "none"}, "notes_on_the_results": {"notes": ["Its heat of solution on Si is −0.91 eV, counted from black As (space group Cmce, not its usual form), so dissolving it gives off heat. That is for the growth of the host that favours the solute most, with a chemical potential, counted from the element at 0 K, of −1.24 eV for Si, in equilibrium with solid Zr₅Si₄ from the Materials Project. The heat would be 1.76 eV on Zr, in the growth that favours each. So those differences needn't be site preferences. The As prefers the site of Si to that of Zr by 3.90 eV where the host is grown poorest in Si, and the site of Si to that of Zr by 1.44 eV where it is poorest in Zr. At saturation the heat on Si is 1.04 eV, with chemical potentials, counted from the elements at 0 K, of −0.71 eV for As and −0.01 eV for Si, in equilibrium with solid ZrAs from the Materials Project. The higher the heat at saturation, the less dissolves.", "With the As on Si, relaxing moves the nearest atoms: 2 Si by 0.08 Å outwards; 7 Zr by 0.01 Å outwards on average. The As ends 0.05 Å off the site, and as nearest neighbours has 2 Si at 2.55 Å and 7 Zr at 2.73 to 2.93 Å. By the cell's stress and the host's bulk modulus, each atom of As would swell the crystal by 1.6 Å³, or 9% of a mean atom's volume. This state has no moments, and no run started with one on the solute.", "On Zr the As would change the volume by +4.0 Å³, ends 0.75 Å off the site, and has 1 Si at 2.30 Å.", "No site between the atoms was calculated. Each cell was relaxed again after the As had been pushed 0.3 Å off its place, so that no symmetry could hold it. That gained no more than 0.02 eV. A lower form may still have been missed. Zero-point motion and the entropy of vibrations are left out."]}, "run_times": {"this_property": ["Choice of a supercell: 5 s on 16 vCPUs (AMD EPYC).", "r²SCAN single point (4 atoms, 2,304 k-points): 5 s on 16 vCPUs (AMD EPYC).", "r²SCAN single point, 2 runs (4 atoms, 2,304 k-points): 8 to 11 s each on 4 vCPUs (Intel Xeon 6975P-C).", "r²SCAN relaxation in a fixed cell, 6 runs (48 atoms, 3×3×3 k-mesh): from 24 s (4 steps) to 50 s (5 steps) on 16 vCPUs (AMD EPYC), summing to 3.5 min.", "r²SCAN single point, 4 runs (48 atoms): from 36 s (3×3×3 k-mesh, spin-polarised) to 63 s (192 k-points) on 16 vCPUs (AMD EPYC), summing to 3.2 min.", "Together these used 1.8 vCPU-hours.", "Its runs, timed or not, include those on the perfect crystal, but not any shared ones behind its elements' energies and its competing phases."]}}